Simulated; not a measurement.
{"defect": "one of the stack's own As–As bonds", "passivant": "2 H", "place": "1.0 Å into the GaAs from interface 1, the upper As-terminated (001) face of GaAs under Al₂O₃", "stack": "Al₂O₃ on As-terminated GaAs(001)", "series": ["the passivants of one bond (at As97–As100, one of the stack's own As–As bonds) in a stack of Al₂O₃ on As-terminated GaAs(001), by the passivant"], "model": "The clean cell has 242 atoms and is 11.3 × 11.3 Å in the plane. It repeats 19 Å of GaAs and 12 Å of amorphous Al₂O₃, with no vacuum. The cell is a periodic stack of 19 Å of GaAs(001), at its own r²SCAN lattice in the plane, and 12 Å of amorphous Al₂O₃, of about 3.1 g/cm³. The channel's two faces have 12 As–Al and 4 As–H bonds, and 4 As–As between their own atoms. The film has just enough oxygen to close every shell. The learned potentials NEP89 and PET-MAD melted the film and cooled it over about 110 ps, with restraints that kept the faces' chosen bonds, the layers and a small dipole, and kept it from crystallising. It was chosen from several such quenches for a clean gap and a weak field in the channel, in r²SCAN. r²SCAN made and undid 24 defects in it, to let it settle, and relaxed its atoms and its period. A real interface has many local structures, and this is only one model. Its faces' As was allowed to bond to the film's metal but not to O, which sets a large dipole. Eight As atoms there are threefold. In HSE06 the film's bands, and probably its defects' levels with them, lie 1.0 eV lower against the channel than on a cation-terminated (001) face, and the barrier for electrons is 0.4 eV in place of 1.4. Measured barriers are nearer the latter.", "method": "Plane-wave PAW DFT in our DFT code, with waves that fade out about a cutoff of 510 eV and end at 561, the one k-point (¼, ¼, ¼) and 0.01 eV of Gaussian smearing. The meta-GGA r²SCAN and the screened hybrid HSE06 each relaxed all the atoms, at a fixed lattice. The learned potential PET-MAD, which knows no charge, relaxed 44 starts of the bare defect and 54 with the passivant, and proposed their forms. Rough neutral single points, and then the relaxed states' orbitals, suggested which charges could be stable with the Fermi level between about -1.6 and 1.5 eV on HSE06's scale below. No charge past ±4 was tried, nor past ±2 in a cell that differs from the clean one only by an O atom or an added H. r²SCAN relaxed the likeliest forms, and any that were built by rule, with the charge 0, −1 or −2 when bare and +2, +1 or 0 with the passivant. In each charge that the bare defect or the passivated one held, it also relaxed any new form among the lowest two that another learned potential found from those forms and 32 or more distortions. For the bare and the passivated defect that search had two rounds, whose starts and forms are counted together, repeats included. The second had more and other distortions, and handed up to twice as many forms to r²SCAN. In the end each charge's Gaussian was moved across the layers from the defect's centre, by its fitted dipole over that charge and by 4 Å at most. The dipole was fitted again there, and that correction is the one used unless it gave a lower energy. The forms were then ranked again. HSE06 relaxed the lowest of them, and further starts. Each charge's lowest state was then solved again with a free spin and a search for lower electronic states. A charge counts only if it stays at the defect, and its periodic images are removed by this study's own solution of Komsa and Pasquarello's model for layered dielectrics. The single points are only of the charges that HSE06 holds. So small a cell can't show a shallow level. A layer's band edges are calculated apart, in the same functional on a k-mesh, and lined up by the potential at its inner atoms. They are the bulk material's, and lack a thin layer's confinement, though a monolayer's are those of the lone sheet. A crystal's have r²SCAN's shift from spin–orbit coupling, which nothing else has, and a glass's lie in the tails of its bands. No energy has vibrations or temperature.", "known_errors": "Against 10 measured activation energies of H₂'s reaction with dangling bonds and of the H's loss, with zero-point terms, HSE06 was 0.35 eV off on average (16% of their size). That missed our marks, but beat predicting no change between like cases. The others' mean misses were: HISS 0.36 eV (17%), r²SCAN 0.39 eV (18%). At the Si and Ge of a channel, its barriers counted from H₂ in the gas were on average 0.33 eV too low (21%), and its energies to free an H atom 0.48 eV too high (18%). Some of the measured barriers count from H₂ dissolved in the oxide, which could move that first error by 0.1 eV (6%) either way. Those are all in Si, SiGe, SiC or SiO₂, and no other material's, passivant's or step's energy was checked. r²SCAN's anharmonic X–H stretches were on average 2.6% from 12 measured ones, some of them on free surfaces. That failed our check, as it did no better between like cases than predicting no change. Against 10 measured levels of dangling bonds at Si and SiC under SiO₂, HSE06 was 0.58 eV off on average (28% of the gap). That failed our check, as it did no better between like cases than predicting no change. On Si its +1/0 levels were on average 0.31 eV too low (28%), and its 0/−1 levels 0.13 eV too high (12%). On SiC those of a C adatom over a second-layer C, which may not be the measured centre, were 2.01 eV too high (62%). Against 46 measured levels of main-group defects in bulk crystals, placed in the middle of such stacks' channels, HSE06 gave a value for 43, and was 0.13 eV off on average (7% of the gap). That missed our marks, but beat predicting no change between like cases. Against 24 measured levels of transition metals placed likewise, HSE06 was 0.18 eV off on average (13% of the gap). That passed our check. Against 9 measured levels in insulators, which are less surely assigned, HSE06 gave a value for 7, and was 0.54 eV off on average (8% of the insulator's calculated gap), mostly too low. That missed our marks, but beat predicting no change between like cases. Against 36 measured valence offsets at insulators, HSE06 was 0.73 eV off on average (36% of their size), mostly too low. That missed our marks, but beat predicting no change between like cases. HSE06's isotropic hyperfine couplings were a median of 22% from 9 measured ones. That missed our marks, but beat predicting no change between like cases. This stack's HSE06 barrier for holes from GaAs into amorphous Al₂O₃, as a mean over its interfaces, is 1.01 eV (36%) over the median of 3 laboratories' measurements, which span 0.7 eV. This stack's HSE06 barrier for electrons from the valence edge of GaAs into amorphous Al₂O₃, as a mean over its interfaces, is 1.87 eV (54%) under the median of 2 laboratories' measurements. A 4×4 k-mesh moved r²SCAN's formation energies of seven defects by up to 0.03 eV (about 1%) in a stack on Si that is 12 Å wide, and a Si vacancy's by 0.18 eV (about 5%) in one of 11 Å. The search for forms had one round unless the method says two, and it can miss a lower one, above all in a glass. After one round, a harder search put some charge over 0.1 eV lower in r²SCAN in 18 of 70 random defects, by 0.55 eV on average (19% of those formation energies) and up to 1.3. After two, a third round did so in 8 of 50 others, by 0.47 eV on average (23% of those formation energies) and up to 1.0. A state with fewer than two unpaired electrons had our DFT code's light search for lower electronic states, and its standard one lowered none of 180 such states. In 139 defects, VASP's r²SCAN levels on the same structures differed by 0.02 eV on average (0.8% of the first layer's HSE06 gap). In 73 cases drawn at random, a wider search from another seed found a passivated form over 0.1 eV lower in r²SCAN for 21, by up to 3.44 eV (74% of its binding energy). In 69 cases, VASP's r²SCAN binding energy on the same structures differed by 0.03 eV on average (0.5%).", "notes": ["In HSE06's charge +2 the passivant has left the defect's own atoms, and bonds to O155 and O183.", "In HSE06's charge +2 the named bond is still whole, and another has broken.", "The lone interstitial: In HSE06's charge +1 it brings the new bonds As37–H243 and Ga46–H243. In HSE06's charge −1 it brings the new bond Ga41–H243.", "At a level outside the gap of GaAs, one of the two charges would in time give its carrier to those bands. It stays at the defect here, since this thin cell's gap is wider or its own atoms hold it.", "Bare: Its neutral state is taken as the clean stack, though the search found that the stack can rearrange there, to lie up to 0.12 eV lower.", "With the passivant: In charge +2 it lies 0.5 Å into the amorphous Al₂O₃ from interface 1, the upper As-terminated (001) face of GaAs under Al₂O₃.", "The interstitial H that some binding energies count from isn't at the named place in every charge. In HSE06 its charge −1 lies 9.5 Å into the GaAs."], "conventions": "Edges, levels and orbitals count from each functional's own valence edge of GaAs, where that layer comes nearest to the bare defect, though a lone interstitial inside that layer counts from the edge at its own place. A built-in field makes that edge vary with depth, which moves any energy that changes the charge. A binding energy is what it takes to remove the passivant, and a reaction energy is negative where passivation gives energy off. An energy at an edge or at mid-gap has the Fermi level there in GaAs, and each defect in its lowest held charge. Atoms keep their numbers in the clean stack, added ones follow those, and z runs across the layers. Each near atom is at its periodic image nearest the defect, so a bond may cross the cell's edge. An IAO charge is an atom's charge in our DFT code's intrinsic atomic orbitals.", "band_edges_eV": {"HSE06": {"GaAs": {"valence": 0.0, "conduction": 1.25}, "amorphous Al₂O₃": {"valence": -3.98, "conduction": 1.46}}, "HISS": {"GaAs": {"valence": 0.0, "conduction": 1.62}, "amorphous Al₂O₃": {"valence": -4.57, "conduction": 1.93}}, "TASK": {"GaAs": {"valence": 0.0, "conduction": 1.56}, "amorphous Al₂O₃": {"valence": -3.7, "conduction": 2.42}}, "r²SCAN": {"GaAs": {"valence": 0.0, "conduction": 0.85}, "amorphous Al₂O₃": {"valence": -3.34, "conduction": 1.03}}, "G₀W₀ from HSE06, in the bulk crystal, on HSE06's scale, with no like correction to the defect's levels": {"known_error": "G₀W₀'s edges aren't shown to be better than the hybrids'. It has no vertex terms or vibrations, its gap of Si is 1.41 eV, or 26% over the 1.12 measured at room temperature, and a start from r²SCAN made seven crystals' gaps 6 to 15% narrower.", "GaAs": {"valence": -0.58, "conduction": 0.91}}}, "binding_energy_eV": {"against 2 free H atoms": {"with both in charge 0": {"HSE06": 4.37, "HISS": 4.49, "r²SCAN": 4.56}, "at the valence edge": {"HSE06": 4.37, "HISS": 4.49, "r²SCAN": 4.56}, "at mid-gap": {"HSE06": 4.37, "HISS": 4.49, "r²SCAN": 4.56}, "at the conduction edge": {"HSE06": 4.37, "HISS": 4.49, "r²SCAN": 4.56}}, "against 2 separate atoms of interstitial H, as found at one place 7.3 Å into the GaAs": {"at the valence edge, where HSE06 gives that the charge +1": {"HSE06": 1.32, "r²SCAN": 1.76}, "at mid-gap, where HSE06 gives that the charge +1": {"HSE06": 2.57, "r²SCAN": 2.61}, "at the conduction edge, where HSE06 gives that the charge −1": {"HSE06": 2.17, "r²SCAN": 2.51}}}, "reaction_energy_at_mid-gap_eV": {"exchanging atoms with H₂ molecules": {"HSE06": 0.16, "HISS": 0.03, "r²SCAN": 0.11}}, "effect on the gap of GaAs": {"bare, it is neutral across the gap; with the passivant, it is neutral across the gap": ["HSE06", "HISS", "r²SCAN"], "bare, it has a deep level in the gap, with a charge that has rebonded; with the passivant, it is neutral across the gap": ["TASK"]}, "lowest_held_charges_as_the_Fermi_level_rises_through_that_gap": {"bare": {"HSE06": ["0"], "HISS": ["0"], "TASK": ["0", "−1"], "r²SCAN": ["0"]}, "passivated": {"HSE06": ["0"], "HISS": ["0"], "TASK": ["0"], "r²SCAN": ["0"]}}, "charge_transition_levels_eV": {"bare": {"0/−1": {"HSE06": 1.53, "HISS": 1.7, "TASK": 1.32, "r²SCAN": 1.21}}, "passivated": {"+2/+1": {"HSE06": -1.77, "HISS": -1.95, "TASK": -2.78, "r²SCAN": -2.18}, "+1/0": {"HSE06": -0.41, "HISS": -0.19, "TASK": -0.66, "r²SCAN": -0.59}}}, "agreement_of_the_functionals": {"spread_of_the_binding_energy_at_mid-gap": "0.19 eV, or 4% of HSE06's binding energy", "all_give_the_reaction_with_the_elements_one_sign": true}, "passivated_in_HSE06": [{"charge": "+2", "net_spin_moment_mu_B": 0, "atoms": [{"atom": "H243", "bonds_angstrom": {"O155": 1.006}, "iao_charge": 0.37}, {"atom": "H244", "bonds_angstrom": {"O183": 0.986}, "iao_charge": 0.4}, {"atom": "As97", "bonds_angstrom": {"As100": 2.517, "Ga89": 2.554, "Ga90": 2.556}, "bond_angles_degrees": [99.5, 101.8, 103.1], "iao_charge": -0.14, "iao_charge_in_the_clean_stack": -0.1}, {"atom": "As100", "bonds_angstrom": {"Al242": 2.379, "As97": 2.517, "Ga93": 2.53, "Ga92": 2.566}, "bond_angles_degrees": [97.5, 101.2, 109.0, 110.1, 110.5, 127.4], "iao_charge": -0.12, "iao_charge_in_the_clean_stack": -0.12}, {"atom": "Al135", "bonds_angstrom": {"O212": 1.773, "O176": 1.806, "O121": 1.847, "O139": 1.876}, "bond_angles_degrees": [86.2, 96.9, 97.3, 102.3, 110.8, 150.5], "iao_charge": 1.37, "iao_charge_in_the_clean_stack": 1.35}, {"atom": "O183", "bonds_angstrom": {"H244": 0.986, "Al134": 1.813, "Al127": 1.976}, "bond_angles_degrees": [107.7, 111.4, 125.5], "iao_charge": -0.75, "iao_charge_in_the_clean_stack": -0.89}, {"atom": "Al165", "bonds_angstrom": {"O149": 1.766, "O170": 1.785, "O218": 1.796, "O129": 1.81}, "bond_angles_degrees": [91.8, 97.4, 100.3, 114.4, 121.5, 133.5], "iao_charge": 1.35, "iao_charge_in_the_clean_stack": 1.31}, {"atom": "O186", "bonds_angstrom": {"Al144": 1.715, "Al140": 1.728}, "bond_angles_degrees": [149.8], "iao_charge": -0.92, "iao_charge_in_the_clean_stack": -0.9}], "distances_across_the_defect_angstrom": {"As97–As100": 2.52}, "new_bonds_angstrom": {"O155–H243": 1.01, "O183–H244": 0.99}, "broken_bonds_angstrom": {"Al135–O183": 2.42, "Al165–O186": 2.57, "Al182–O239": 2.57, "O193–Al195": 2.77}, "largest_move_of_a_host_atom_angstrom": {"within 5 Å": 1.56, "beyond": 0.37}, "localised_orbitals": [{"eV": 1.61, "spin": "both", "filling": 0.0, "share_on_the_near_atoms": 0.53, "largest_shares": {"As97": 0.16, "As100": 0.12, "Ga93": 0.04, "Ga89": 0.04}}], "included_correction_for_periodic_images_eV": 0.28}, {"charge": "+1", "net_spin_moment_mu_B": 1, "atoms": [{"atom": "H243", "bonds_angstrom": {"As102": 1.514}, "iao_charge": 0.02}, {"atom": "H244", "bonds_angstrom": {"As100": 1.515}, "iao_charge": 0.01}, {"atom": "As97", "bonds_angstrom": {"Ga89": 2.442, "Ga90": 2.484}, "bond_angles_degrees": [105.1], "iao_charge": -0.14, "iao_charge_in_the_clean_stack": -0.1}, {"atom": "As100", "bonds_angstrom": {"H244": 1.515, "Al242": 2.438, "Ga93": 2.466, "Ga92": 2.48}, "bond_angles_degrees": [91.9, 92.9, 95.1, 113.0, 114.7, 131.3], "iao_charge": -0.1, "iao_charge_in_the_clean_stack": -0.12}], "distances_across_the_defect_angstrom": {"As97–As100": 3.92}, "new_bonds_angstrom": {"As100–H244": 1.52, "As102–H243": 1.51}, "broken_bonds_angstrom": {"As97–As100": 3.92}, "largest_move_of_a_host_atom_angstrom": {"within 5 Å": 0.83, "beyond": 0.11}, "hirshfeld_spins": {"As97": 0.71}, "hyperfine_couplings_MHz": [{"atom": "As97", "isotope": "As-75", "isotropic": 20.4, "principal_values": [-215.2, -210.5, 486.8]}, {"atom": "Ga89", "isotope": "Ga-69", "isotropic": -94.6, "principal_values": [-98.5, -93.2, -92.1]}, {"atom": "As82", "isotope": "As-75", "isotropic": 29.7, "principal_values": [20.5, 21.0, 47.7]}, {"atom": "As100", "isotope": "As-75", "isotropic": 43.4, "principal_values": [41.1, 42.9, 46.3]}], "localised_orbitals": [{"eV": 0.55, "spin": "down", "filling": 0.0, "share_on_the_near_atoms": 0.83, "largest_shares": {"As97": 0.57}}], "included_correction_for_periodic_images_eV": 0.06}, {"charge": "0", "net_spin_moment_mu_B": 0, "atoms": [{"atom": "H243", "bonds_angstrom": {"As97": 1.52}, "iao_charge": -0.04}, {"atom": "H244", "bonds_angstrom": {"As100": 1.511}, "iao_charge": 0.0}, {"atom": "As97", "bonds_angstrom": {"H243": 1.52, "Ga89": 2.464, "Ga90": 2.511}, "bond_angles_degrees": [89.6, 90.4, 104.3], "iao_charge": -0.09, "iao_charge_in_the_clean_stack": -0.1}, {"atom": "As100", "bonds_angstrom": {"H244": 1.511, "Al242": 2.433, "Ga93": 2.466, "Ga92": 2.481}, "bond_angles_degrees": [94.4, 95.2, 96.6, 110.9, 116.2, 130.1], "iao_charge": -0.1, "iao_charge_in_the_clean_stack": -0.12}], "distances_across_the_defect_angstrom": {"As97–As100": 4.0}, "new_bonds_angstrom": {"As97–H243": 1.52, "As100–H244": 1.51}, "broken_bonds_angstrom": {"As97–As100": 4.0}, "largest_move_of_a_host_atom_angstrom": {"within 5 Å": 0.93, "beyond": 0.09}, "included_correction_for_periodic_images_eV": 0.0, "near_atoms_angstrom": {"H243": [-0.9, 0.85, -0.04], "As100": [0.9, -0.85, -0.16], "Al242": [0.82, -0.21, 2.19], "H244": [2.0, -1.87, 0.02], "As97": [-2.0, 1.87, 0.18], "Ga92": [-0.63, -2.3, -1.47], "Ga93": [2.3, 0.71, -1.45], "O155": [-0.9, -0.09, 2.72], "As82": [0.73, 2.1, -2.71], "As83": [-2.09, -0.85, -2.76], "O189": [1.64, -1.71, 2.82], "Ga89": [-3.47, 0.65, -1.38], "Ga90": [-0.77, 3.51, -1.28], "Al127": [-2.01, 1.52, 3.02], "O183": [-0.73, 2.92, 2.94], "O193": [-3.4, 0.24, 3.09], "As87": [3.63, -0.87, -2.77], "As84": [0.83, -3.64, -2.89], "Al192": [2.96, -3.05, 2.44], "As103": [3.62, -3.77, 0.21], "O176": [-3.21, 2.91, 3.31], "Ga95": [2.02, -5.09, -1.3], "Ga96": [5.06, -2.2, -1.2]}}], "hydrogen's_vibrations_in_r²SCAN": {"charge": "0", "stretches_with_only_that_bond's_atoms_moving_per_cm": [{"bond": "As100–H244", "length_angstrom": 1.51, "with_H": {"harmonic": 2164, "anharmonic_fundamental": 2063}, "with_D": {"harmonic": 1541, "anharmonic_fundamental": 1490}}], "harmonic_modes_of_its_H_with_all_other_atoms_held_per_cm": [537, 572, 601, 669, 2139, 2164], "their_zero_point_energy_eV": {"H": 0.414, "D": 0.293}}, "higher_forms_with_the_passivant": {"charge +2": {"r²SCAN": [{"eV_higher": 0.19, "net_spin_moment_mu_B": 0, "new_bonds_angstrom": {"O176–H244": 1.01, "O188–H243": 1.01}, "broken_bonds_angstrom": {"Al144–O188": 2.57, "Al165–O186": 2.59}}, {"eV_higher": 0.46, "net_spin_moment_mu_B": 0, "new_bonds_angstrom": {"O126–Al192": 1.84, "O183–H243": 0.99, "O189–H244": 1.03}, "broken_bonds_angstrom": {"O126–Al213": 3.0, "O189–Al192": 3.56}}, {"eV_higher": 0.61, "net_spin_moment_mu_B": 0, "new_bonds_angstrom": {"O126–Al192": 1.82, "O188–H244": 1.02, "O189–H243": 0.99}, "broken_bonds_angstrom": {"O126–Al213": 3.03, "Al144–O188": 2.64, "O189–Al192": 3.33}}]}, "charge 0": {"r²SCAN": [{"eV_higher": 0.06, "net_spin_moment_mu_B": 0, "new_bonds_angstrom": {"As97–H243": 1.52, "As100–H244": 1.51}, "broken_bonds_angstrom": {"As97–As100": 3.86}}, {"eV_higher": 0.11, "net_spin_moment_mu_B": 0, "new_bonds_angstrom": {"As97–H244": 1.52, "As100–H243": 1.51}, "broken_bonds_angstrom": {"As97–As100": 3.85}}, {"eV_higher": 0.43, "net_spin_moment_mu_B": 0, "new_bonds_angstrom": {"As97–H243": 1.52, "As100–H244": 1.51}, "broken_bonds_angstrom": {"As97–As100": 4.26}}, {"eV_higher": 0.68, "net_spin_moment_mu_B": 0, "new_bonds_angstrom": {"As97–Al127": 2.68, "As100–H244": 1.52, "As102–H243": 1.51}, "broken_bonds_angstrom": {"As97–As100": 3.73}}]}}, "run_times": ["r²SCAN relaxation in our DFT code, 69 runs (242 to 244 atoms): 134 to 2,201 s each on 16 vCPUs (AMD EPYC, AMD EPYC 9755, AMD EPYC 9R45, Intel Xeon, Intel Xeon 6975P-C, Intel Xeon Platinum 8488C).", "search of the defect's forms with the learned potential PET-MAD, 6 runs (242 to 244 atoms): 238 to 420 s each on 16 vCPUs (AMD EPYC).", "r²SCAN single point with a search for lower states in our DFT code, 10 runs (242 to 244 atoms): 100 to 707 s each on 32 vCPUs (AMD EPYC, Intel Xeon).", "r²SCAN rough single points on the proposed forms in our DFT code, 14 runs (242 to 244 atoms): 31 to 235 s each on 16 vCPUs (AMD EPYC, Intel Xeon, Intel Xeon 6975P-C).", "relaxations with a learned potential, and not DFT, 15 runs (242 to 244 atoms): 4 to 16 s each on one shared H100.", "HSE06 relaxation in our DFT code (242 atoms): 32 s on one H200.", "HSE06 single point with a search for lower states in our DFT code (242 atoms): 48 s on one H200.", "HSE06 relaxation in our DFT code, 10 runs (242 to 244 atoms): 246 to 1,603 s each on 32 vCPUs (AMD EPYC, Intel Xeon).", "HSE06 single point with a search for lower states in our DFT code, 5 runs (242 to 243 atoms): 46 to 67 s each on one H100.", "HSE06 single point with a search for lower states in our DFT code, 3 runs (244 atoms): 963 to 3,702 s each on 32 vCPUs (AMD EPYC, Intel Xeon).", "HISS single point with a search for lower states in our DFT code, 5 runs (242 to 244 atoms): 61 to 64 s each on one H100.", "HISS single point with a search for lower states in our DFT code (242 atoms): 74 s on one H200.", "TASK single point with a search for lower states in our DFT code, 5 runs (242 to 244 atoms): 15 to 18 s each on one H100.", "TASK single point with a search for lower states in our DFT code (242 atoms): 99 s on 32 vCPUs (AMD EPYC).", "r²SCAN relaxation in our DFT code, 2 runs (242 atoms): 14 to 15 s each on one H100.", "r²SCAN displacements of hydrogen in our DFT code (244 atoms): 1,012 s on 16 vCPUs (Intel Xeon)."]}